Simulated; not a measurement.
{"formula": "LuOAt", "space_group": "P4/nmm", "property": "spin–orbit splittings at the band edges", "method": {"name": "r²SCAN with spin–orbit coupling", "program": "dft", "known_error": "In our tests on 11 semiconductors with no atom heavier than tellurium, r²SCAN's split-off energies were typically 5% under the measured ones (in Carrier and Wei, arXiv:cond-mat/0403409), while its gaps are usually too narrow, and its spin splittings have had only one test against measurement (Sakano et al., arXiv:1205.3005)."}, "notes": ["The bands, and so the gap, were made self-consistent with spin–orbit coupling, with no atom moved.", "The crystal has an inversion, which with time reversal keeps every level twofold, so no band's spins are split.", "r²SCAN puts lutetium's filled 4f level too high, so it may form the valence top here or mix into it, where a real crystal's doesn't.", "Coordinates of k are in the reciprocal axes of the conventional cell.", "The remaining notes are on the crystal's structure and ground state.", "Nearly all the compounds of At from which the hull is built are copies of like elements' compounds, so a missing competing phase is likelier than usual.", "Spin–orbit coupling, left out unless a result names it, is strong in At. In our r²SCAN tests it raised four astatides' formation energies by 0.2 eV per At atom, lowered KAtF₄'s by as much, and narrowed the astatides' gaps by up to 0.9 eV.", "The gap in r²SCAN+rVV10 is typically 20 to 30% too narrow, by our tests.", "With spin–orbit coupling a gap in r²SCAN+rVV10 is usually too narrow, so it needn't be nearer the real one than the gap without."], "values": {"r²SCAN_gap_without_the_coupling_eV": 2.94, "r²SCAN_gap_with_the_coupling_eV": 2.31, "valence_top_at": "Γ", "conduction_bottom_at": "near k = (0.46, 0.46, 0)", "valence_spin_splitting_meV": 0, "valence_spin_splitting_coefficient_α_eV_Å": 0, "conduction_spin_splitting_meV": 0, "conduction_spin_splitting_coefficient_α_eV_Å": 0}, "structure": {"origin_choice": 2, "cell": {"a": 3.887, "c": 9.427}, "sites": [["Lu", "2c", 0.25, 0.25, 0.1103], ["O", "2a", 0.75, 0.25, 0], ["At", "2c", 0.25, 0.25, 0.6788]], "relaxed_in": "r²SCAN+rVV10", "starting_structure": "a guess, made by putting other elements into another crystal's structure, with its cell estimated from like compounds, by learned potentials and a fit to DFT's volumes"}, "ground_state": {"method": "r²SCAN+rVV10", "program": "dft", "energy_above_hull_meV_per_atom": 0, "magnetic_order": "none"}, "notes_on_the_results": {"notes": ["Without the coupling, neither edge is a threefold level that lies clear of the other bands, so no split-off energy is given."]}, "run_times": {"this_property": ["r²SCAN single point, 2 runs (6 atoms): 10 s (72 k-points) and 21 s (256 k-points) on 4 vCPUs (Intel Xeon).", "r²SCAN single point with band energies, 4 runs (6 atoms, 72 k-points): from 11 s (bands at 12 k-points) to 19 s (bands at 63 k-points) on 4 vCPUs (Intel Xeon), summing to 57 s.", "r²SCAN+SOC single point with band energies (6 atoms, 72 k-points, with a search for the band edges over many further k-points): 1.7 min on 16 vCPUs (Intel Xeon).", "Together these used 33 vCPU-minutes."]}}